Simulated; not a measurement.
{"formula": "C8H16CuN8Pt", "space_group": "P-1", "property": "electric field gradients and quadrupole couplings", "method": {"name": "r²SCAN+rVV10", "program": "dft", "known_error": "In our tests on 74 crystals, none a known magnet or with a U, 83 quadrupole couplings lay typically 10% from the measured ones, but small ones can be far off, and in four salts with nearly degenerate d orbitals Fe's Mössbauer splittings were mostly 1.6 to 3 times too large."}, "notes": ["The gradients are for atoms at rest. Vzz is the tensor's principal value of largest size. A coupling is the size of eQVzz/h, for the isotope's tabulated quadrupole moment Q (Stone, IAEA, INDC(NDS)-0833, 2021). A site's number counts its element's sites in the structure's order.", "Spin–orbit coupling is left out, which can move the gradients at and beside Pt. In our tests it moved some heavy elements' by next to nothing, and Bi's in Bi₂Se₃ by over half.", "The gradients are those of the magnetic state, whose order, uneven filling of the orbitals or slight distortion can give a site a gradient or an asymmetry that the structure's symmetry forbids. Where it makes a site's atoms differ, the largest is given. An NQR line leaves out the hyperfine field of that order, which would split it.", "Our tests had no ²H, and no ¹⁴N in a molecule. Where water or a CH₃, NH₃ or NH₄ group turns, a measured coupling is an average, and can be far smaller.", "The remaining notes are on the crystal's structure and ground state.", "Without a U, the gap in r²SCAN+rVV10 of a compound with moments on an open d shell can be several times too narrow.", "r²SCAN+rVV10 can choose the wrong magnetic order, or give one to a crystal that really has none."], "caution": "The crystal's structure or ground state is in some doubt; see the notes after the results.", "values": {"sites": {"Cu": {"Vzz_1e21_V_per_m2": -8.28, "asymmetry": 0.15, "Vzz_axis": "at 89° to its shortest bond (to N)", "isotope": "63Cu", "quadrupole_coupling_size_MHz": 44.1, "highest_NQR_line_MHz": 22.1}, "Pt": {"Vzz_1e21_V_per_m2": null}, "C1": {"Vzz_1e21_V_per_m2": 2.93, "asymmetry": 0.29}, "C2": {"Vzz_1e21_V_per_m2": 2.8, "asymmetry": 0.18}, "C3": {"Vzz_1e21_V_per_m2": -5.35, "asymmetry": 0.06}, "C4": {"Vzz_1e21_V_per_m2": -5.32, "asymmetry": 0.05}, "N1": {"Vzz_1e21_V_per_m2": -5.79, "asymmetry": 0.42, "isotope": "14N", "quadrupole_coupling_size_MHz": 2.86, "highest_NQR_line_MHz": 2.44}, "N2": {"Vzz_1e21_V_per_m2": -7.71, "asymmetry": 0.07, "isotope": "14N", "quadrupole_coupling_size_MHz": 3.81, "highest_NQR_line_MHz": 2.93}, "N3": {"Vzz_1e21_V_per_m2": -5.9, "asymmetry": 0.36, "isotope": "14N", "quadrupole_coupling_size_MHz": 2.92, "highest_NQR_line_MHz": 2.45}, "N4": {"Vzz_1e21_V_per_m2": -7.67, "asymmetry": 0.09, "isotope": "14N", "quadrupole_coupling_size_MHz": 3.79, "highest_NQR_line_MHz": 2.93}, "H1": {"Vzz_1e21_V_per_m2": 3.19, "asymmetry": 0.11, "isotope": "2H", "quadrupole_coupling_size_MHz": 0.22, "highest_NQR_line_MHz": 0.172}, "H2": {"Vzz_1e21_V_per_m2": 3.43, "asymmetry": 0.09, "isotope": "2H", "quadrupole_coupling_size_MHz": 0.237, "highest_NQR_line_MHz": 0.184}, "H3": {"Vzz_1e21_V_per_m2": 2.72, "asymmetry": 0.05, "isotope": "2H", "quadrupole_coupling_size_MHz": 0.188, "highest_NQR_line_MHz": 0.143}, "H4": {"Vzz_1e21_V_per_m2": 3.37, "asymmetry": 0.09, "isotope": "2H", "quadrupole_coupling_size_MHz": 0.233, "highest_NQR_line_MHz": 0.18}, "H5": {"Vzz_1e21_V_per_m2": 3.37, "asymmetry": 0.1, "isotope": "2H", "quadrupole_coupling_size_MHz": 0.233, "highest_NQR_line_MHz": 0.181}, "H6": {"Vzz_1e21_V_per_m2": 2.65, "asymmetry": 0.05, "isotope": "2H", "quadrupole_coupling_size_MHz": 0.183, "highest_NQR_line_MHz": 0.14}, "H7": {"Vzz_1e21_V_per_m2": 2.71, "asymmetry": 0.06, "isotope": "2H", "quadrupole_coupling_size_MHz": 0.187, "highest_NQR_line_MHz": 0.143}, "H8": {"Vzz_1e21_V_per_m2": 2.7, "asymmetry": 0.04, "isotope": "2H", "quadrupole_coupling_size_MHz": 0.187, "highest_NQR_line_MHz": 0.142}}}, "structure": {"cell": {"a": 6.407, "b": 6.986, "c": 8.009, "alpha": 106.79, "beta": 91.11, "gamma": 106.89}, "sites": [["Cu", "1a", 0, 0, 0], ["Pt", "1h", 0.5, 0.5, 0.5], ["C", "2i", 0.2219, 0.0623, 0.7051], ["C", "2i", 0.2942, 0.2728, 0.8469], ["C", "2i", 0.2699, 0.5836, 0.397], ["C", "2i", 0.3996, 0.2291, 0.3097], ["N", "2i", 0.1125, 0.2801, 0.9563], ["N", "2i", 0.1329, 0.6219, 0.3274], ["N", "2i", 0.1572, 0.8977, 0.7924], ["N", "2i", 0.3399, 0.0749, 0.1917], ["H", "2i", 0.0108, 0.7022, 0.1151], ["H", "2i", 0.0709, 0.7567, 0.705], ["H", "2i", 0.0774, 0.052, 0.6246], ["H", "2i", 0.1581, 0.4028, 0.0695], ["H", "2i", 0.2959, 0.8793, 0.8409], ["H", "2i", 0.3339, 0.4006, 0.7882], ["H", "2i", 0.3511, 0.0418, 0.6211], ["H", "2i", 0.4393, 0.2862, 0.9291]], "relaxed_in": "r²SCAN+rVV10", "starting_structure": "a measured one from the Crystallography Open Database"}, "ground_state": {"method": "r²SCAN+rVV10", "program": "dft", "energy_above_hull_meV_per_atom": 154, "magnetic_order": "ferromagnetic", "kind_of_order_is_decided_in_this_method": false}, "notes_on_the_results": {"notes": ["In 10²¹ V/m², Vzz comes out as +60.5 (asymmetry 0.05) at Pt. That isn't given as a value, since it's what is left of large parts that cancel, on which our codes have disagreed.", "By Löwdin's projections, Cu's d orbitals hold 9.35 electrons, and dxy + dx²−y² − (dxz + dyz)/2 − dz² is −0.54, with z along the axis of Vzz. These counts move charge from anions to cations, so they compare only between sites with like neighbours, and to about 0.03 electron. A positive imbalance makes Vzz more positive, but uneven p orbitals, which aren't counted, often outweigh it.", "The remaining notes are on the crystal's structure and ground state.", "Its volume ends 8% smaller than in the measured structure from which it began. The calculation leaves out thermal and zero-point expansion.", "The magnetic order is undecided, since the lowest states are too close to rank with confidence.", "The gap depends on the order: in r²SCAN+rVV10 and on the same k-points, another state, with opposed spins and no net moment, has a gap that is 0.06 eV wider."]}, "run_times": {"this_property": ["r²SCAN+rVV10 single point with electric field gradients (34 atoms, 144 k-points, spin-polarised): 56 s on 16 vCPUs (AMD EPYC).", "r²SCAN+rVV10 single point (34 atoms, 144 k-points, spin-polarised): 60 s on 16 vCPUs (AMD EPYC).", "Together these used 31 vCPU-minutes."]}}